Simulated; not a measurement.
{"formula": "CeTe2", "space_group": "P4/nmm", "property": "Bader charges", "method": {"name": "r²SCAN+rVV10, with Bader's analysis of the density", "program": "our DFT code", "known_error": "In our tests on over 100 crystals, our DFT code's and VASP's mean charges of an element differed by 0.01 e in the median, and by about 0.3 e at most, in perchlorates, where our DFT code's match a calculation with all the electrons."}, "notes": ["Sites are numbered by element in the order of the structure's list, and are given only where an element's atoms differ by 0.05 e or more.", "A Bader charge is not an oxidation state: in a salt it's usually smaller, and in an alloy it also counts how the atoms share the space.", "Our own script averages the atoms' charges, and gives any maximum of the density on a bond between two like atoms of a non-metal or metalloid to those atoms.", "Electrons between the atoms, as in an electride, count as an atom's unless the density has a maximum there.", "The values leave out spin–orbit coupling.", "The remaining notes are on the crystal's structure and ground state.", "r²SCAN leaves the 4f electron of trivalent Ce at the Fermi level, which can make an insulator a metal. A partly filled 4f shell has several states in r²SCAN, and a calculation can end in one that is up to 0.1 eV per atom above the lowest.", "r²SCAN+rVV10 can give a metal moments that are too large, or that the real one lacks, and can choose the wrong order."], "caution": "The crystal's structure or ground state is in some doubt; see the notes after the results.", "values": {"mean_charges_e": {"Ce": 1.67, "Te": -0.83}, "charges_of_unlike_sites_e": {"Te1": -0.54, "Te2": -1.12}, "mean_basin_volumes_Å3": {"Ce": 21.8, "Te": 35.6}}, "structure": {"origin_choice": 2, "cell": {"a": 4.512, "c": 9.147}, "sites": [["Ce", "2c", 0.25, 0.25, 0.2732], ["Te", "2a", 0.75, 0.25, 0], ["Te", "2c", 0.25, 0.25, 0.6331]], "relaxed_in": "r²SCAN+rVV10", "starting_structure": "a calculated one from the Materials Project"}, "ground_state": {"method": "r²SCAN+rVV10", "program": "our DFT code", "energy_above_hull_meV_per_atom": 6, "magnetic_order": "antiferromagnetic", "kind_of_order_is_decided_in_this_method": false}, "notes_on_the_results": {"notes": ["The remaining notes are on the crystal's structure and ground state.", "The magnetic order is undecided, since the lowest states are too close to rank with confidence.", "A distortion to a lower symmetry strains the crystal by up to 0.8%, which is averaged out in the structure that is given."]}, "run_times": {"this_property": ["Our DFT code, r²SCAN+rVV10 single point with Bader charges (12 atoms, 240 k-points, spin-polarised): 4.0 min on 16 vCPUs (AMD EPYC)."]}}